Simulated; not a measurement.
{"material": "amorphous Si₃N₄", "defect": "Pt in place of Si", "method": "These results are calculated by density functional theory, in the hybrid HSE06 unless a key names another functional. The film is modelled by 6 periodic cells, with no surface, which were chosen from 32 for a low energy, a wide gap and few dangling bonds. First learned NEP potentials quenched them from the melt at about 20 K/ps and a chosen density, with springs against gas molecules, and the learned PET-MAD-S 1.6 annealed those. r²SCAN then aged each by keeping whichever of over 100 local disturbances lowered it, and r²SCAN+rVV10 relaxed it to zero stress. Plain r²SCAN then relaxed its atoms once more. Each site is a random Si atom of a cell. The film only relaxes about the defect, and isn't melted or annealed with it, so an impurity that was there during growth may be bonded otherwise. Our plane-wave PAW DFT code relaxed each charge at fixed volume and spin, first in r²SCAN (500 eV) from distorted starts and from the neighbouring charges' structures, and then in HSE06 (450 eV) from the best of those, at Γ. Spin–orbit coupling and zero-point motion are left out. Charged cells have Kumagai and Oba's correction, and vertical levels that of Gake et al., both in our own code, with the film's dielectric constants from perturbation theory in r²SCAN, at Γ in one to three of its cells.", "known_error": "In our tests, mostly on vacancies, H and main-group guests in oxides and nitrides, a site's thermodynamic level in HSE06 moved by 0.05 eV in VASP at the same structures (root mean square), by 0.2 in a cell four times as large, and by 0.2 with 60% more starts, which moved a mean of six sites by 0.1. Most hardly moved, and a few by 1 eV or more. Those starts moved HSE06's vertical levels by 0.4 eV, and formation energies in both HSE06 and r²SCAN by 0.2, apart from two sites in Si₃N₄. Where we compared them, HSE06's gaps of such cells lay from about 1.5 eV under measured ones (SiO₂ and AlN) to about 1 over (Nb₂O₅), so whether a level near an edge is in a real film's gap isn't settled.", "check_against_measurements": "We found no measured level of an identified defect in an amorphous nitride. In HSE06, eleven vertical levels in amorphous oxides were 0.9 eV from measured absorption, photoemission and detrapping energies (root mean square), which misses our bar of 0.6, though an absorption also has the attraction that these leave out. The error in a change was 1.2 eV, against 2.1 for predicting none. HSE06's thermodynamic levels in two silicate glasses failed against redox potentials in melts: under 80% of pairs were in order, and changes were worse than predicting none. A melt compensates each charge and these cells don't, and the errors follow the defect's charge, by about 1 eV for each unit.", "definitions": "A level is the Fermi level at which two relaxed charges are equal in energy, whatever barrier lies between them. A vertical level keeps the atoms of its first charge, and has no attraction between electron and hole. Each method's edges are its own highest filled and lowest empty levels of the same cell with nothing added. They can be tail states, and they and the film's own traps can lie on the miscoordinated atoms that a fast quench leaves. U is the level at which a charge gains an electron less that at which it loses one. It is given only at sites where every carrier is on or beside the defect, and the spin on the Pt changes in both steps with no bond between anions made or broken, so its mean needn't be the difference of the mean levels. A carrier counts as spread if under about half of it lies in a sphere of 15 atoms' volume. So small a cell can't hold a shallow, hydrogen-like state. A state with no unpaired electron is spin-restricted. Each method has its own state of each charge, which is the lowest that it found, except that one with a spread carrier has to be 0.7 eV lower to count, and one with a carrier trapped elsewhere 0.5 eV. Charges that weren't tried can be lower, as the film itself can trap further carriers. A bond is any contact within 0.45 Å of the covalent radii's sum that no third atom bridges at over 80°. Formation energies have the Fermi level at the method's own valence edge, and exchange atoms with fcc Pt and Si. They leave out what the glass itself gained, where undoing the defect shows a gain. If the Pt held all the change, its formal valence would be the charge plus 4. An atom's spin or share is that in its Voronoi cell.", "charges_tried": ["+1", "0", "−1", "−2", "−3"], "charges_left_out_as_too_large_for_the_cell": ["−4"], "site": "3 of 6", "place_angstrom": [4.93, 6.43, 3.76], "bonds_of_the_Si_that_was_there_in_r2scan": "N at 1.74, N at 1.75, N at 1.75, N at 1.92 Å", "the_host_cells_atoms_by_number_of_bonds_in_r2scan": {"N": {"2": 2, "3": 58, "4": 4}, "Si": {"4": 46, "5": 2}}, "structure_before_relaxing_made_from_the_r2scan_host": {"lattice_angstrom": [[10.363, -0.041, -0.136], [-0.044, 10.863, -0.003], [-0.137, -0.004, 10.615]], "positions_angstrom": {"N1": [3.04, 2.51, 8.43], "N2": [-0.09, 9.05, 1.24], "N3": [1.96, 9.87, 6.26], "N4": [-0.07, 11.38, 4.75], "N5": [0.28, 3.41, 8.57], "N6": [6.81, 1.57, 6.49], "N7": [0.49, 6.35, 8.91], "N8": [5.92, 7.85, 3.99], "N9": [4.31, 0.57, 6.84], "N10": [3.05, 3.86, 4.14], "N11": [4.93, 1.54, 4.39], "N12": [10.06, 4.34, 0.41], "N13": [9.51, 6.53, 1.94], "N14": [2.11, 1.58, 4.83], "N15": [7.26, 5.48, 0.38], "N16": [8.99, 7.84, 4.51], "N17": [4.69, 0.67, 9.92], "N18": [4.78, 9.0, 10.05], "N19": [0.64, 0.8, 7.42], "N20": [9.69, 5.72, 6.24], "N21": [2.15, 7.24, 5.91], "N22": [6.83, 2.34, 9.8], "N23": [4.6, 6.34, 0.4], "N24": [0.63, 3.12, 2.92], "N25": [9.13, 1.8, 0.97], "N26": [2.05, 4.66, 6.71], "N27": [8.69, 7.51, 9.84], "N28": [7.23, 5.23, 6.66], "N29": [8.1, 3.93, 2.38], "N30": [4.66, 8.51, 6.81], "N31": [4.69, 3.41, 6.43], "N32": [3.4, 6.92, 8.5], "N33": [0.88, 5.75, 4.14], "N34": [4.54, 5.79, 5.53], "N35": [4.69, 3.61, 0.44], "N36": [1.81, 2.39, 0.62], "N37": [10.05, 8.76, 7.19], "N38": [7.55, 8.2, 1.79], "N39": [2.55, 10.18, 0.77], "N40": [6.65, 3.65, 4.76], "N41": [8.69, -0.62, 2.88], "N42": [6.31, 1.79, 1.8], "N43": [3.6, 1.41, 2.37], "N44": [8.1, 1.71, 3.92], "N45": [7.56, 7.81, 6.54], "N46": [8.73, 0.95, 8.56], "N47": [0.87, 8.62, 3.64], "N48": [9.04, 2.95, 6.47], "N49": [3.75, 7.38, 2.89], "N50": [0.96, 0.48, 2.42], "N51": [7.62, 5.99, 4.08], "N52": [3.59, 9.48, 4.52], "N53": [2.67, 10.45, 8.66], "N54": [5.63, 10.14, 2.57], "N55": [8.56, 5.0, 8.76], "N56": [6.17, 7.05, 8.76], "N57": [2.23, 7.42, 0.35], "N58": [7.39, 10.55, 0.2], "N59": [5.56, 5.2, 2.7], "N60": [2.22, 4.71, 9.71], "N61": [8.18, 10.38, 5.86], "N62": [0.71, 9.08, 9.41], "N63": [2.53, 4.99, 1.76], "N64": [6.62, 9.94, 8.14], "Si65": [9.86, 1.98, 7.73], "Si66": [3.51, 10.14, 10.1], "Si67": [7.54, 6.21, 9.46], "Si68": [3.42, 2.16, 3.93], "Si69": [7.61, 0.29, 7.33], "Si70": [-0.07, 7.1, 3.56], "Si71": [3.61, 1.02, 8.36], "Si72": [1.25, 0.56, 5.87], "Si73": [6.28, 8.32, 7.52], "Si74": [5.98, 10.22, 9.72], "Si75": [1.0, 5.84, 5.91], "Si76": [5.22, 0.94, 2.8], "Si77": [3.81, 9.92, 6.21], "Si78": [7.52, 7.58, 3.44], "Si79": [2.05, 8.69, 4.9], "Si80": [8.7, 0.21, 4.36], "Si81": [7.75, 2.52, 5.39], "Si82": [1.98, 3.71, 8.28], "Si83": [2.07, 6.41, 9.5], "Si84": [8.74, 4.54, 7.14], "Si85": [10.15, 4.77, 9.37], "Si86": [2.92, 3.82, 0.46], "Si87": [9.01, 7.86, 0.9], "Si88": [2.27, 0.89, 1.43], "Si89": [0.0, 9.91, 2.71], "Si90": [6.99, 4.6, 3.44], "Si91": [5.61, 5.08, 0.93], "Si92": [0.8, 1.6, 3.7], "Si93": [5.21, 1.77, 6.05], "Si94": [1.71, 4.5, 3.22], "Si95": [7.26, 9.9, 1.81], "Si96": [1.07, 9.98, 7.97], "Si97": [3.63, 7.11, 6.8], "Si98": [0.2, 2.86, 1.2], "Si99": [5.88, 4.57, 6.0], "Si100": [3.42, 4.32, 5.73], "Si101": [7.94, 2.22, 2.23], "Si102": [5.66, 2.2, 0.15], "Si103": [3.22, 6.58, 1.46], "Si104": [8.75, 5.05, 1.27], "Si105": [8.83, 8.81, 6.04], "Si106": [4.71, 7.31, 9.63], "Si107": [1.38, 8.93, 0.37], "Si108": [10.0, 7.84, 8.69], "Si109": [8.15, 6.4, 5.68], "Si110": [8.03, 1.26, 10.16], "Si111": [4.7, 8.87, 3.36], "Pt112": [4.93, 6.43, 3.76]}}, "gap_in_hse06_ev": 4.19, "gap_in_r2scan_ev": 3.3, "levels": [{"charges": "+1/0", "above_valence_edge_in_hse06_ev": 0.49, "below_conduction_edge_in_hse06_ev": 3.7, "above_valence_edge_in_r2scan_ev": -0.06, "notes_on_hse06": ["Here a carrier lies mainly on the film's atoms beyond the defect's first neighbours at charge +1, in a trap that the film has anyway or that the defect made."]}, {"charges": "0/−1", "above_valence_edge_in_hse06_ev": 0.48, "below_conduction_edge_in_hse06_ev": 3.71, "above_valence_edge_in_r2scan_ev": 0.05}, {"charges": "−1/−2", "above_valence_edge_in_hse06_ev": 1.5, "below_conduction_edge_in_hse06_ev": 2.69, "above_valence_edge_in_r2scan_ev": 0.89}, {"charges": "−2/−3", "above_valence_edge_in_hse06_ev": 2.86, "below_conduction_edge_in_hse06_ev": 1.32, "above_valence_edge_in_r2scan_ev": 2.26}, {"charges": "+1/−1", "above_valence_edge_in_hse06_ev": 0.48, "below_conduction_edge_in_hse06_ev": 3.7, "above_valence_edge_in_r2scan_ev": 0.0, "notes_on_hse06": ["Here a carrier lies mainly on the film's atoms beyond the defect's first neighbours at charge +1, in a trap that the film has anyway or that the defect made."]}], "vertical_levels": [{"from_charge": "0", "to_charge": "−1", "above_valence_edge_in_hse06_ev": 1.29, "below_conduction_edge_in_hse06_ev": 2.89}, {"from_charge": "−1", "to_charge": "−2", "above_valence_edge_in_hse06_ev": 2.47, "below_conduction_edge_in_hse06_ev": 1.71}, {"from_charge": "−2", "to_charge": "−1", "above_valence_edge_in_hse06_ev": 0.49, "below_conduction_edge_in_hse06_ev": 3.69}, {"from_charge": "−2", "to_charge": "−3", "above_valence_edge_in_hse06_ev": 4.2, "below_conduction_edge_in_hse06_ev": -0.01, "notes_on_hse06": ["Here it lies within the conduction band."]}, {"from_charge": "−3", "to_charge": "−2", "above_valence_edge_in_hse06_ev": 1.69, "below_conduction_edge_in_hse06_ev": 2.5}], "u_by_charge_in_hse06_ev": {"−1": 1.02, "−2": 1.36}, "states_in_hse06": [{"charge": "+1", "unpaired_electrons": 1, "carriers": "some trapped elsewhere in the film", "lowest_of_the_charges_tried_at_fermi_levels": "below 0.48 eV", "formation_energy_in_r2scan_ev": 5.82, "correction_included_in_hse06_ev": 0.41, "bonds_of_the_added_Pt": "N at 1.91, N at 1.93, N at 2.07, N at 2.10 Å", "atoms_with_most_spin": [{"atom": "N22", "spin": 0.8, "from_the_added_atom_angstrom": 6.2, "bonds": "Si at 1.71, Si at 1.73 Å"}, {"atom": "N59", "spin": -0.28, "from_the_added_atom_angstrom": 1.9, "bonds": "Si at 1.73, Si at 1.74, Pt at 1.93 Å"}, {"atom": "N8", "spin": 0.28, "from_the_added_atom_angstrom": 1.9, "bonds": "Si at 1.74, Si at 1.77, Pt at 1.91 Å"}], "other_minima": [{"uncorrected_energy_over_this_in_hse06_ev": 0.01, "unpaired_electrons": 3}], "unpaired_electrons_tried_in_either_method": [1, 3, 5], "starts": {"HSE06": 6, "r²SCAN": 20}, "largest_force_ev_per_angstrom": 0.029, "relaxed_positions_of_atoms_that_moved_over_0.15_angstrom": {"N8": [6.03, 8.17, 3.97], "N22": [6.94, 2.42, 9.94], "N34": [4.45, 5.7, 6.07], "N49": [3.78, 7.55, 2.78], "N51": [7.32, 6.06, 4.05], "N59": [5.59, 4.93, 2.5], "Si91": [5.62, 5.02, 0.77], "Si100": [3.39, 4.29, 5.88], "Pt112": [5.29, 6.44, 3.66]}}, {"charge": "0", "unpaired_electrons": 0, "carriers": "on or beside the defect", "formation_energy_in_r2scan_ev": 5.77, "bonds_of_the_added_Pt": "N at 1.89, N at 1.92, N at 2.07, N at 2.11 Å", "other_minima": [{"uncorrected_energy_over_this_in_hse06_ev": -0.35, "unpaired_electrons": 2, "carriers": "some trapped elsewhere in the film"}, {"uncorrected_energy_over_this_in_hse06_ev": 0.01, "unpaired_electrons": 2}, {"uncorrected_energy_over_this_in_hse06_ev": 0.93, "unpaired_electrons": 4, "carriers": "some trapped elsewhere in the film"}], "unpaired_electrons_tried_in_either_method": [0, 2, 4], "starts": {"HSE06": 4, "r²SCAN": 27}, "largest_force_ev_per_angstrom": 0.016, "relaxed_positions_of_atoms_that_moved_over_0.15_angstrom": {"N8": [6.01, 8.15, 3.98], "N34": [4.45, 5.71, 6.08], "N49": [3.77, 7.53, 2.78], "N51": [7.31, 6.07, 4.05], "N59": [5.61, 4.96, 2.49], "Si91": [5.63, 5.02, 0.75], "Si100": [3.4, 4.3, 5.89], "Pt112": [5.26, 6.4, 3.66]}}, {"charge": "−1", "unpaired_electrons": 1, "carriers": "on or beside the defect", "lowest_of_the_charges_tried_at_fermi_levels": "above 0.48 eV and below 1.50 eV", "formation_energy_in_r2scan_ev": 5.82, "correction_included_in_hse06_ev": 0.03, "bonds_of_the_added_Pt": "N at 1.97, N at 2.00, N at 2.07, N at 2.09 Å", "atoms_with_most_spin": [{"atom": "Pt112", "spin": 0.44}, {"atom": "N59", "spin": 0.31, "from_the_added_atom_angstrom": 2.0, "bonds": "Si at 1.70, Si at 1.71, Pt at 1.97 Å"}, {"atom": "N8", "spin": 0.17, "from_the_added_atom_angstrom": 2.0, "bonds": "Si at 1.71, Si at 1.72, Pt at 2.00 Å"}], "other_minima": [{"uncorrected_energy_over_this_in_hse06_ev": 0.38, "unpaired_electrons": 1}], "unpaired_electrons_tried_in_either_method": [1, 3], "starts": {"HSE06": 2, "r²SCAN": 27}, "largest_force_ev_per_angstrom": 0.022, "relaxed_positions_of_atoms_that_moved_over_0.15_angstrom": {"N8": [6.06, 8.28, 4.09], "N26": [1.92, 4.58, 6.74], "N34": [4.44, 5.69, 6.11], "N35": [4.66, 3.57, 0.29], "N49": [3.8, 7.58, 2.76], "N51": [7.34, 6.08, 4.04], "N54": [5.58, 10.23, 2.45], "N59": [5.58, 4.86, 2.5], "Si91": [5.62, 4.99, 0.79], "Si100": [3.39, 4.29, 5.89], "Pt112": [5.34, 6.49, 3.6]}}, {"charge": "−2", "unpaired_electrons": 0, "carriers": "on or beside the defect", "lowest_of_the_charges_tried_at_fermi_levels": "above 1.50 eV and below 2.86 eV", "formation_energy_in_r2scan_ev": 6.7, "correction_included_in_hse06_ev": 0.4, "bonds_of_the_added_Pt": "N at 2.08, N at 2.09, N at 2.09, N at 2.34, Si at 2.43, N at 2.48 Å", "other_minima": [{"uncorrected_energy_over_this_in_hse06_ev": 0.11, "unpaired_electrons": 0}], "unpaired_electrons_tried_in_either_method": [0, 2], "starts": {"HSE06": 2, "r²SCAN": 27}, "largest_force_ev_per_angstrom": 0.026, "relaxed_positions_of_atoms_that_moved_over_0.15_angstrom": {"N8": [5.73, 7.64, 4.02], "N10": [3.21, 4.02, 4.2], "N16": [9.28, 7.76, 4.76], "N26": [1.89, 4.56, 6.74], "N28": [7.2, 5.31, 6.5], "N32": [3.31, 7.01, 8.57], "N34": [4.31, 5.77, 6.14], "N38": [7.45, 8.12, 1.7], "N49": [3.51, 7.61, 2.73], "N51": [7.83, 6.03, 3.95], "N59": [5.93, 5.45, 2.47], "Si78": [6.87, 7.03, 2.94], "Si91": [5.67, 5.09, 0.79], "Si99": [5.82, 4.66, 5.84], "Si100": [3.38, 4.29, 5.98], "Si109": [8.22, 6.51, 5.56], "Si111": [4.58, 8.72, 3.38], "Pt112": [4.66, 5.86, 4.08]}}, {"charge": "−3", "unpaired_electrons": 1, "carriers": "on or beside the defect", "lowest_of_the_charges_tried_at_fermi_levels": "above 2.86 eV", "formation_energy_in_r2scan_ev": 8.96, "correction_included_in_hse06_ev": 1.14, "bonds_of_the_added_Pt": "N at 2.07, N at 2.12, N at 2.30, Si at 2.35, N at 2.48 Å", "atoms_with_most_spin": [{"atom": "Pt112", "spin": 0.59}, {"atom": "N8", "spin": 0.17, "from_the_added_atom_angstrom": 2.3, "bonds": "Si at 1.65, Si at 1.66, Pt at 2.30 Å"}, {"atom": "N10", "spin": 0.1, "from_the_added_atom_angstrom": 2.7, "bonds": "Si at 1.75, Si at 1.77, Si at 1.77 Å"}], "unpaired_electrons_tried_in_either_method": [1, 3], "starts": {"HSE06": 1, "r²SCAN": 22}, "largest_force_ev_per_angstrom": 0.041, "relaxed_positions_of_atoms_that_moved_over_0.15_angstrom": {"N3": [1.98, 9.9, 6.42], "N26": [1.89, 4.6, 6.76], "N32": [3.28, 7.04, 8.61], "N34": [4.35, 5.74, 6.26], "N49": [3.47, 7.62, 2.95], "N51": [7.8, 5.97, 3.97], "N53": [2.62, 10.6, 8.77], "N59": [5.66, 5.05, 2.54], "Si79": [2.39, 8.22, 4.3], "Si99": [5.82, 4.63, 5.86], "Si100": [3.39, 4.29, 5.96], "Pt112": [4.8, 5.94, 4.2]}}]}